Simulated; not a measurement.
{"formula": "SrMg2Sb2", "space_group": "P-3m1", "property": "point defect", "of": {"defect": "Pr on Sr's site"}, "method": {"name": "HSE06 supercell at one k-point, with the atoms held where r²SCAN+rVV10 left them after a search in PBEsol, and corrected for its size, with the 4f electrons of Pr held in the core, as many as Pr³⁺ has", "program": "VASP 6.6.1, with our DFT code for the band gap and the permittivities, and pydefect 0.10.1 for the correction", "known_error": "This sort of defect wasn't checked systematically, but donors' levels deeper than 0.1 eV were 0.3 eV from measured ones on average, and anion vacancies' 0.5 eV; any level at which the 4f shell of Pr gains or loses an electron is missing, and so is any charge that needs one."}, "notes": ["Charges from +1 to −1 were calculated, in a supercell of 50 atoms whose images lie 11.3 Å apart. There, at one mean-value k-point, away from Γ, VASP relaxed ten defect structures with PBEsol, and then, with r²SCAN+rVV10, the best at each charge that the defect held. A relaxation stops, often at its first step in the second functional, once it is predicted to gain under 4 meV more in the first or 8 meV in the second, and that gain is counted. One that runs out of steps may have up to 50 meV left. The size correction (after Kumagai and Oba) uses a static permittivity of 13.2 to 14.6 by axis.", "Only the nearest neighbours are listed, so longer bonds may be left out.", "The remaining notes are on the crystal's structure and ground state.", "The gap in r²SCAN+rVV10 is typically 20 to 30% too narrow, by our tests.", "With spin–orbit coupling a gap in r²SCAN+rVV10 is usually too narrow, so it needn't be nearer the real one than the gap without."], "caution": "Some of these results are doubtful; see the notes after them.", "structure": {"cell": {"a": 4.708, "c": 7.821}, "sites": [["Sr", "1a", 0, 0, 0], ["Mg", "2d", "1/3", "2/3", 0.3723], ["Sb", "2d", "1/3", "2/3", 0.7429]], "relaxed_in": "r²SCAN+rVV10", "starting_structure": "a measured one from the Crystallography Open Database"}, "values": {"host_band_gap_eV": 1.5, "stable_charges": [1, 0], "transition_levels": [{"charges": "+1/0", "above_valence_band_eV": null, "below_conduction_band_eV": null}]}, "ground_state": {"method": "r²SCAN+rVV10", "program": "our DFT code", "energy_above_hull_meV_per_atom": 0, "magnetic_order": "none"}, "notes_on_the_results": {"notes": ["VASP then ran HSE06 on two of the defect's structures and on the perfect cell, with the atoms held. Those are the states that were stable in r²SCAN or might become so, and the hybrid hasn't tested any other charge. The valence-band top is the perfect cell's highest level, moved by r²SCAN's step from its k-point to the true top, and the gap of 1.5 eV is HSE06's by our DFT code. These values leave out spin–orbit coupling, which narrows the ground state's gap by 0.21 eV.", "A carrier is widely spread in the hybrid. In so small a cell its exchange with itself and the size correction then make its level too deep, so that isn't settled.", "As the Fermi level rises through the gap, the defect's charge goes from +1 to 0. (+1/0) isn't settled, and came out 1.29 eV above the valence-band top and 0.21 eV below the conduction-band bottom. No negative state was found to be stable in the gap.", "Counting from the valence-band top, the study from r²SCAN+rVV10's energies, in the same gap, has (+1/0) at 1.30 eV.", "At a charge of +1, it has 6 Sb at 3.30 Å and 6 Mg at 3.99 Å, where Sr had 6 Sb at 3.38 Å and 6 Mg at 3.98 Å. At a charge of 0, with one unpaired electron and 49% of the atoms' spin on one Pr, it has 6 Sb at 3.31 Å and 6 Mg at 3.96 to 4.00 Å, where Sr had 6 Sb at 3.38 Å and 6 Mg at 3.98 Å.", "At a charge of 0 a carrier has a wide orbital, which in so small a cell gains up to 0.09 eV too much by exchange with itself, so it may be bound that much less.", "The 4f electrons of Pr are held in the core, so any band edge, level or trapping that they would bring is left out. At a charge of −1 the extra electrons spread widely from each of the search's usual starting structures that settled in PBEsol, whose conduction band lies too low. So four distorted starting structures were relaxed again at a k-point where that band lies 0.38 eV higher. None gave a settled structure with those electrons localised in the gap. A DX centre isn't ruled out."]}, "run_times": {"this_property": ["Our DFT code, r²SCAN single point, 2 runs (5 atoms): 5 s (75 k-points) and 7 s (288 k-points) on 4 vCPUs (AMD EPYC).", "Our DFT code, r²SCAN single point with band energies, 2 runs (5 atoms, 75 k-points): 6 s (bands at 22 k-points) and 9 s (bands at 68 k-points) on 4 vCPUs (AMD EPYC).", "Our DFT code, HSE06 single point with band energies (5 atoms, 144 k-points, bands at 1 k-point): 16 s on 16 vCPUs (AMD EPYC).", "Our DFT code, r²SCAN single point with band energies (5 atoms, 144 k-points, bands at 4 k-points): 3 s on 4 vCPUs (AMD EPYC).", "Our DFT code, r²SCAN DFPT Γ-point phonons, permittivity and Born charges with their ground state (5 atoms, 144 k-points, 405-point k-mesh for the density and further k-points of its own for the field's response): 48 s on 16 vCPUs (Intel Xeon).", "pydefect, finite-size charge corrections, 10 runs: 2 to 4 s each on 4 vCPUs (AMD EPYC), summing to 23 s.", "Its runs, timed or not, include those on the perfect crystal, and the semilocal search for the defect's structures."]}}